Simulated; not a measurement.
{"formula": "Sc6WO12", "space_group": "R-3", "property": "lattice thermal conductivity", "of": {"temperature_K": 600}, "method": {"name": "the phonons' Boltzmann equation with three-phonon, four-phonon and isotope scattering, and wave-like tunnelling between branches, on forces from r²SCAN", "program": "The DFT code, phono3py 4.13 and FourPhonon 1.3, with our own scripts for the force constants", "known_error": "In our test of r²SCAN near 300 K on 7 crystals with such strongly damped phonons, it was typically a factor of 1.4 from the measured value, and mostly too low."}, "notes": ["The crystal is taken as perfectly ordered, and any mixing of its elements on one kind of site, as in a solid solution, would usually lower the conductivity, and greatly if their masses differ widely.", "The conductivity is a mean over directions, for the perfect lattice as it is at 0 K, whether or not that survives to this temperature.", "The force constants were fitted to the forces in 74 randomly displaced supercells, with Born charges found by perturbation theory with r²SCAN.", "The strongest bonds set the cubic forces' share, which says little of a loosely held atom.", "The carriers' medians are weighted by the heat that each mode carries, and that of the free path needn't be the product of the other two. These medians follow whichever modes still carry the heat, so more scattering can raise them.", "Branches are counted from the lowest at each wavevector.", "The phonons' mesh has 375 wavevectors, and a listed mode's share of the heat is that of all its equivalent wavevectors together. The modes nearest Γ also stand for the longer waves that the mesh misses, so their shares, and those of the lowest frequencies, depend on the mesh.", "Tunnelling between branches is in the conductivity, and is left out of the shares of the heat and of the medians. Tunnelling isn't calculated again for any figure in grains, with one isotope or without four-phonon scattering.", "The grains' walls are taken to scatter every phonon.", "Wavevectors q are in the reciprocal axes of the conventional cell.", "The values leave out spin–orbit coupling.", "The remaining notes are on the crystal's structure and ground state.", "In a wide-gap oxide of Ti, V, Nb, Ta, Mo or W, the gap in r²SCAN is typically 0 to 15% below the measured edge of absorption, by our tests."], "caution": "Some of these results are doubtful; see the notes after them.", "values": {"conductivity_W_per_m_K": 3.4, "conductivity_by_axis_W_per_m_K": {"a": 3.1, "b": 3.1, "c": 3.8}, "isotopically_pure_conductivity_W_per_m_K": 3.4, "conductivity_in_100_nm_grains_W_per_m_K": 2.8, "lattice_thermal_diffusivity_mm2_per_s": 0.99, "isochoric_heat_capacity_MJ_per_m3_K": 3.37, "heat_carriers": {"median_free_path_nm": 23, "median_speed_km_per_s": 3.9, "median_lifetime_ps": 4.1, "percent_of_heat_capacity_that_carries_half_the_heat": 0.31}, "frequency_below_which_heat_is_carried_cm-1": {"50%": 66, "90%": 272}, "percent_of_heat_by_frequency_cm-1": {"0 to 50": 32, "50 to 100": 42, "100 to 150": 7, "150 to 200": 3, "200 to 250": 3, "250 to 300": 3, "300 to 350": 2, "350 to 400": 2, "over 400": 5}, "percent_of_heat_by_branch": {"1": 22, "2": 34, "3": 22, "4": 1, "5": 2, "6": 1, "7 to 57": 18}, "modes_that_carry_the_most_heat": [{"branch": 2, "at": "q = (1/5, 0, 0)", "equivalent_wavevectors": 6, "frequency_cm-1": 38, "speed_km_per_s": 4.5, "lifetime_ps": 20, "percent_of_heat": 10.5}, {"branch": 3, "at": "q = (1/5, 0, 0)", "equivalent_wavevectors": 6, "frequency_cm-1": 61, "speed_km_per_s": 6.9, "lifetime_ps": 6.2, "percent_of_heat": 7.5}, {"branch": 2, "at": "q = (1/5, 0, 1/5)", "equivalent_wavevectors": 6, "frequency_cm-1": 50, "speed_km_per_s": 4.2, "lifetime_ps": 12, "percent_of_heat": 4.4}, {"branch": 3, "at": "q = (0, 1/5, 1/5)", "equivalent_wavevectors": 6, "frequency_cm-1": 88, "speed_km_per_s": 6.8, "lifetime_ps": 4.2, "percent_of_heat": 4.1}, {"branch": 1, "at": "q = (1/5, 0, 0)", "equivalent_wavevectors": 6, "frequency_cm-1": 30, "speed_km_per_s": 3.7, "lifetime_ps": 12, "percent_of_heat": 4.0}, {"branch": 1, "at": "q = (0, 0, 1/5)", "equivalent_wavevectors": 2, "frequency_cm-1": 33, "speed_km_per_s": 4.3, "lifetime_ps": 22, "percent_of_heat": 3.4}, {"branch": 2, "at": "q = (0, 0, 1/5)", "equivalent_wavevectors": 2, "frequency_cm-1": 33, "speed_km_per_s": 4.3, "lifetime_ps": 22, "percent_of_heat": 3.4}, {"branch": 3, "at": "q = (1/5, 0, 1/5)", "equivalent_wavevectors": 6, "frequency_cm-1": 82, "speed_km_per_s": 6.6, "lifetime_ps": 3.6, "percent_of_heat": 3.4}], "heat_capacity_weighted_anharmonic_linewidth_percent_of_frequency": 6.0, "cubic_forces_at_classical_thermal_displacements_percent_of_harmonic": 21, "four_phonon_percent_of_heat_carrying_phonons_scattering": 14, "tunnelling_percent_of_conductivity": 34}, "structure": {"cell": {"a": 9.242, "c": 8.728}, "sites": [["Sc", "18f", 0.0331, 0.2498, 0.639], ["W", "3a", 0, 0, 0], ["O", "18f", 0.0243, 0.1847, 0.8796], ["O", "18f", 0.0242, 0.2169, 0.3945]], "relaxed_in": "r²SCAN", "starting_structure": "a calculated one from the Materials Cloud three-dimensional crystals database, as copied in the data set Massive Atomic Diversity"}, "ground_state": {"method": "r²SCAN", "program": "dft", "energy_above_hull_meV_per_atom": 0, "magnetic_order": "none"}, "notes_on_the_results": {"notes": ["The conductivity would be 12% higher without four-phonon scattering, and unchanged in the relaxation-time approximation.", "Our own correction for the longest sound waves, which phono3py's mesh samples poorly, gives 13% of the conductivity.", "At 600 K its phonons are strongly damped. Heat then also shifts their frequencies, which is left out, and can change the value by a third or more.", "A separate calculation of its harmonic spectrum, by frozen waves, found no imaginary mode at its own wavevectors."]}, "run_times": {"this_property": ["Drawing of randomly displaced supercells: 1 s on 4 vCPUs (AMD EPYC).", "r²SCAN single point, 66 runs: from 7 s (57 atoms, 2×2×2 k-mesh) to 53 s (95 atoms, 4 k-points) on 16 vCPUs, summing to 24 min.", "r²SCAN single point, 12 runs: from 11 s to 27 s (both of those: 57 atoms, 4 k-points) on 4 vCPUs, summing to 3.8 min.", "r²SCAN DFPT permittivity and Born charges with their ground state (19 atoms, 54 k-points, 96-point k-mesh for the field's response in a reduced basis): 1.9 min on 16 vCPUs (AMD EPYC).", "phono3py and FourPhonon, phonon Boltzmann transport with three-phonon scattering and randomly sampled four-phonon processes, after a fit of force constants to given forces (19 atoms, 375 three-phonon q-points): 3.0 min on 16 vCPUs (Intel Xeon).", "Together these used 7.9 vCPU-hours."]}}